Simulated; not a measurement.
{"material": "Li(110) on MoB(110) (α-MoB structure)", "family": "metal films on borides", "design": {"metal": "Li(110)", "substrate": "MoB(110)"}, "interface": "Li(110) on MoB(110) (α-MoB structure)", "metal_structure": "bcc", "model": "A clean film on a clean face, at 0 K. It is strained to a common cell with at least six of its atoms to a layer, and never to a smaller one or a multiple of that, even where the two lattices match, so it usually meets the face at many different sites. The work of adhesion is the work to part them, or twice the metal's surface energy if that is less. The contact angle follows from it by the Young–Dupré equation.", "method": "r²SCAN+rVV10 with PAW at 450 eV, in the DFT code. The learned potential PET-MAD searched for the face's reconstruction and the film's placing, and DFT relaxed the lowest that it found, with the ceramic's lower half held and the film's outer layers rigid. There is no dipole correction. Each material's crystal and surface energy, and an insulator's band edges, were calculated once beforehand, and aren't among this design's timed runs.", "check_against_measurements": {"summary": "The work of adhesion was compared with published wetting, mostly read at second hand (Samsonov 1973, Passerone 2006 and 2007, and others). Nearly all is of liquid drops, whose works were divided by 0.78, the median ratio of the liquids' measured tensions to the calculated surface energies. On 18 pairs, changes were 1.21 J/m² off, against 1.36 for predicting none. All 18 were calculated to wet fully, though 13 were measured at over 90°, perhaps on oxidised faces. Each value is then twice the metal's surface energy, whatever the substrate. With one disputed pair, Cu on TiB₂, the method is no better than predicting no change. The height is unchecked. Those pairs are all on TiB₂, ZrB₂ and HfB₂, so the other borides are unchecked, as are films of Sb, Bi and compounds.", "properties": {"work of adhesion": {"bar": "missed, with an error in a change of 1.21 J/m² where at most 0.45 was allowed, and 55% of signs right where 80% were needed", "least_change_taken_as_resolved": "1.3 J/m²"}}}, "work_of_adhesion_J_per_m2": 1.1, "work_to_part_J_per_m2": 2.49, "work_to_part_before_sides_relax_J_per_m2": 2.76, "work_to_part_by_PET_MAD_J_per_m2": 2.2, "given_back_as_sides_relax_J_per_m2": {"film": 0.18, "ceramic": 0.08}, "contact_angle_degrees": 0, "metal_surface_energy_J_per_m2": 0.55, "ceramic_surface_energy_mean_of_both_faces_J_per_m2": 3.14, "first_layer_above_highest_ceramic_atom_angstrom": 1.68, "first_layer_to_nearest_ceramic_atom": {"Li–Mo": {"least_angstrom": 2.71, "mean_angstrom": 2.82, "film_atoms": 9, "film_atoms_near_the_least": 9, "near_means_within_angstrom": 0.35}, "Li–B": {"least_angstrom": 2.22, "mean_angstrom": 2.3, "film_atoms": 9, "film_atoms_near_the_least": 8, "near_means_within_angstrom": 0.35}}, "in_the_top_angstrom_of_a_cell_of_the_bare_face": "4 B and 2 Mo", "area_angstrom2": 74.5, "film_principal_strains": [0.0301, -0.0583], "angle_as_laid_between_film_shortest_in_plane_bond_and_face_shortest_repeat_degrees": 37.6, "k_mesh": [3, 3, 1], "crystals": ["MoB is indexed in I41/amd, with a = 3.111 Å, c = 16.931 Å, as DFT relaxed it. It started from the Crystallography Open Database's entry 9008953, which PET-MAD relaxed first."], "structure_relaxed_by_PET_MAD": {"cell_angstrom": [[-7.64, -4.259, 0.0], [2.214, -8.517, 0.0], [0.0, 0.0, 27.999]], "elements": ["Mo", "Mo", "Mo", "Mo", "B", "B", "B", "B", "Mo", "Mo", "Mo", "Mo", "B", "B", "B", "B", "Mo", "Mo", "Mo", "Mo", "B", "B", "B", "B", "Mo", "Mo", "Mo", "Mo", "B", "B", "B", "B", "Mo", "Mo", "Mo", "Mo", "B", "B", "B", "B", "Mo", "Mo", "Mo", "Mo", "B", "B", "B", "B", "Mo", "Mo", "Mo", "Mo", "B", "B", "B", "B", "Mo", "Mo", "Mo", "Mo", "B", "B", "B", "B", "Li", "Li", "Li", "Li", "Li", "Li", "Li", "Li", "Li", "Li", "Li", "Li", "Li", "Li", "Li", "Li", "Li", "Li", "Li", "Li", "Li", "Li", "Li", "Li", "Li", "Li", "Li", "Li", "Li", "Li", "Li", "Li", "Li", "Li", "Li", "Li"], "positions_angstrom": [[-2.713, -9.8, 5.65], [-3.82, -5.542, 5.65], [-2.713, -2.976, 5.649], [-1.606, -7.235, 5.649], [-0.396, -9.177, 5.5], [-1.502, -4.918, 5.5], [-5.03, -3.6, 5.5], [-3.923, -7.859, 5.5], [-4.807, -11.476, 6.621], [-5.914, -7.217, 6.621], [-0.62, -1.301, 6.621], [0.487, -5.56, 6.621], [-0.584, -3.583, 6.202], [0.523, -7.842, 6.202], [-4.84, -9.194, 6.207], [-5.947, -4.935, 6.207], [-4.369, -3.427, 7.715], [-3.262, -7.685, 7.715], [-1.057, -9.35, 7.715], [-2.164, -5.091, 7.715], [-1.995, -2.796, 7.713], [-0.888, -7.054, 7.713], [-3.433, -9.981, 7.712], [-4.539, -5.722, 7.712], [-5.387, -9.356, 8.771], [-6.494, -5.098, 8.771], [-0.039, -3.42, 8.771], [1.068, -7.679, 8.771], [-1.274, -1.468, 8.771], [-0.167, -5.726, 8.771], [-4.153, -11.309, 8.771], [-5.26, -7.05, 8.771], [-2.744, -9.81, 9.917], [-3.848, -5.549, 9.92], [-2.686, -2.97, 9.916], [-1.579, -7.226, 9.914], [-0.344, -9.185, 9.928], [-1.454, -4.925, 9.935], [-5.077, -3.596, 9.943], [-3.977, -7.855, 9.93], [-4.856, -11.473, 10.965], [-5.971, -7.216, 10.939], [-0.559, -1.3, 10.94], [0.542, -5.56, 10.948], [-0.725, -3.597, 10.967], [0.377, -7.86, 10.959], [-4.701, -9.18, 10.971], [-5.802, -4.92, 10.983], [-4.413, -3.425, 12.114], [-3.298, -7.688, 12.079], [-1.027, -9.356, 12.073], [-2.11, -5.091, 12.097], [-2.07, -2.79, 12.289], [-0.966, -7.062, 12.322], [-3.377, -9.982, 12.313], [-4.462, -5.723, 12.299], [-5.447, -9.339, 13.043], [-6.532, -5.104, 13.059], [-0.003, -3.411, 13.041], [1.114, -7.697, 13.007], [-1.209, -1.474, 13.14], [-0.079, -5.76, 13.16], [-4.246, -11.282, 13.224], [-5.324, -7.041, 13.133], [-11.337, -10.102, 14.412], [-8.155, -9.257, 15.226], [-10.271, -7.151, 14.44], [-5.834, -7.37, 15.271], [-8.237, -5.437, 15.282], [-8.811, -11.85, 14.535], [-5.422, -3.771, 15.137], [-5.621, -10.921, 15.364], [-10.698, -13.82, 14.497], [-10.981, -11.94, 17.278], [-8.399, -10.688, 17.681], [-10.79, -8.689, 17.308], [-5.865, -9.123, 17.628], [-8.26, -7.305, 17.536], [-10.778, -5.383, 17.249], [-5.817, -5.625, 17.525], [-8.256, -3.92, 17.782], [-5.656, -2.43, 17.69], [-11.313, -10.34, 20.043], [-8.766, -8.92, 20.043], [-11.202, -7.028, 20.043], [-6.22, -7.501, 20.043], [-8.655, -5.608, 20.043], [-8.877, -12.233, 20.043], [-6.109, -4.188, 20.043], [-6.331, -10.813, 20.043], [-11.424, -13.652, 20.043], [-11.369, -11.996, 22.499], [-8.822, -10.576, 22.499], [-11.258, -8.684, 22.499], [-6.275, -9.157, 22.499], [-8.711, -7.264, 22.499], [-11.146, -5.371, 22.499], [-6.164, -5.845, 22.499], [-8.6, -3.952, 22.499], [-6.053, -2.532, 22.499]]}, "structure_relaxed_by_DFT": {"cell_angstrom": [[-7.64, -4.259, 0.0], [2.214, -8.517, 0.0], [0.0, 0.0, 27.999]], "elements": ["Mo", "Mo", "Mo", "Mo", "B", "B", "B", "B", "Mo", "Mo", "Mo", "Mo", "B", "B", "B", "B", "Mo", "Mo", "Mo", "Mo", "B", "B", "B", "B", "Mo", "Mo", "Mo", "Mo", "B", "B", "B", "B", "Mo", "Mo", "Mo", "Mo", "B", "B", "B", "B", "Mo", "Mo", "Mo", "Mo", "B", "B", "B", "B", "Mo", "Mo", "Mo", "Mo", "B", "B", "B", "B", "Mo", "Mo", "Mo", "Mo", "B", "B", "B", "B", "Li", "Li", "Li", "Li", "Li", "Li", "Li", "Li", "Li", "Li", "Li", "Li", "Li", "Li", "Li", "Li", "Li", "Li", "Li", "Li", "Li", "Li", "Li", "Li", "Li", "Li", "Li", "Li", "Li", "Li", "Li", "Li", "Li", "Li", "Li", "Li"], "positions_angstrom": [[-2.713, -9.8, 5.65], [-3.82, -5.542, 5.65], [-2.713, -2.976, 5.649], [-1.606, -7.235, 5.649], [-0.396, -9.177, 5.5], [-1.502, -4.918, 5.5], [-5.03, -3.6, 5.5], [-3.923, -7.859, 5.5], [-4.807, -11.476, 6.621], [-5.914, -7.217, 6.621], [-0.62, -1.301, 6.621], [0.487, -5.56, 6.621], [-0.584, -3.583, 6.202], [0.523, -7.842, 6.202], [-4.84, -9.194, 6.207], [-5.947, -4.935, 6.207], [-4.369, -3.427, 7.715], [-3.262, -7.685, 7.715], [-1.057, -9.35, 7.715], [-2.164, -5.091, 7.715], [-1.995, -2.796, 7.713], [-0.888, -7.054, 7.713], [-3.433, -9.981, 7.712], [-4.539, -5.722, 7.712], [-5.387, -9.356, 8.771], [-6.494, -5.098, 8.771], [-0.039, -3.42, 8.771], [1.068, -7.679, 8.771], [-1.274, -1.468, 8.771], [-0.167, -5.726, 8.771], [-4.153, -11.309, 8.771], [-5.26, -7.05, 8.771], [-2.737, -9.818, 9.905], [-3.841, -5.551, 9.908], [-2.695, -2.969, 9.905], [-1.586, -7.222, 9.904], [-0.355, -9.178, 9.92], [-1.459, -4.921, 9.921], [-5.074, -3.598, 9.928], [-3.968, -7.859, 9.92], [-4.861, -11.475, 10.954], [-5.966, -7.217, 10.935], [-0.564, -1.3, 10.931], [0.542, -5.559, 10.936], [-0.724, -3.586, 10.958], [0.377, -7.848, 10.96], [-4.703, -9.192, 10.964], [-5.809, -4.928, 10.966], [-4.443, -3.415, 12.082], [-3.323, -7.678, 12.059], [-1.003, -9.366, 12.058], [-2.086, -5.102, 12.072], [-2.052, -2.804, 12.256], [-0.945, -7.07, 12.282], [-3.393, -9.97, 12.279], [-4.475, -5.712, 12.274], [-5.465, -9.337, 13.046], [-6.55, -5.113, 13.046], [0.018, -3.403, 13.036], [1.127, -7.696, 13.023], [-1.22, -1.487, 13.129], [-0.09, -5.765, 13.152], [-4.231, -11.266, 13.206], [-5.314, -7.029, 13.129], [-11.379, -10.07, 14.384], [-8.136, -9.255, 15.243], [-10.254, -7.194, 14.399], [-5.888, -7.358, 15.264], [-8.214, -5.463, 15.268], [-8.886, -11.776, 14.472], [-5.443, -3.753, 15.149], [-5.608, -10.892, 15.347], [-10.642, -13.842, 14.448], [-11.036, -11.959, 17.247], [-8.431, -10.729, 17.66], [-10.795, -8.688, 17.326], [-5.902, -9.139, 17.66], [-8.26, -7.309, 17.57], [-10.745, -5.384, 17.238], [-5.804, -5.641, 17.561], [-8.207, -3.919, 17.737], [-5.631, -2.401, 17.683], [-11.31, -10.333, 20.019], [-8.763, -8.913, 20.019], [-11.199, -7.02, 20.019], [-6.217, -7.494, 20.019], [-8.652, -5.601, 20.019], [-8.874, -12.226, 20.019], [-6.106, -4.181, 20.019], [-6.328, -10.806, 20.019], [-11.421, -13.645, 20.019], [-11.366, -11.989, 22.475], [-8.819, -10.57, 22.475], [-11.255, -8.677, 22.475], [-6.272, -9.15, 22.475], [-8.708, -7.257, 22.475], [-11.144, -5.364, 22.475], [-6.161, -5.838, 22.475], [-8.597, -3.945, 22.475], [-6.05, -2.525, 22.475]]}, "work_of_adhesion_is_capped": "The calculated work to part is larger than the metal's own work of cohesion, so the work of adhesion is the latter. The work to part is the interface's, and a margin of under about 0.1 J/m² doesn't settle which would break first.", "run_times": ["search of a film's placings with PET-MAD (100 atoms): 87 s on 16 vCPUs (AMD EPYC).", "r²SCAN+rVV10 relaxation of a slab, 5 runs (36 to 100 atoms): 15 to 93 s each on 16 vCPUs (AMD EPYC)."]}